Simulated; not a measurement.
{"material": "amorphous SiO₂/largely crystalline HfO₂ with an oxide layer of 50% Nb and 50% Sn", "family": "dipole layers between amorphous silica and largely crystalline hafnia", "design": {"dopant": "Sn", "codopant": "Nb", "share": 50}, "added_cations_1e14_per_cm2": {"Nb": 3.63, "Sn": 3.63}, "method": "Learned potentials made this structure. NEP89 quenched the two films, and PET-MAD relaxed them, and then, with every mass set to 25 u, melted the middle of the stack at 5000 K, held it at 3200 K for 4.5 ps, cooled it to 1400 K in 9 ps and then to 100 K, and relaxed it. r²SCAN at 500 eV (PAW, Γ point, dipole correction) then relaxed it for up to 12 steps, towards 0.12 eV/Å. Atoms tagged 0 stayed where the potentials put them, and those tagged 2 moved as one body. The undoped stacks' and crystalline oxides' values were calculated beforehand in the DFT code, with the same PAW files. A threshold shift is the vacuum step of a blank, which is the same stack with a layer of HfO₂, less this stack's.", "check_against_measurements": "This method missed its check: for six elements, differences between mean shifts were 0.32 V off, where 0.25 was allowed and predicting no change gives 0.44. That supports a large change's direction, and not its size. The other quantities are unchecked. No measured shift was compared for Nb. No measured shift was compared for Sn.", "limits": "There is no silicon channel, gate metal or fixed charge, and the layer was put at the interface by hand. The potentials have no explicit long-range electrostatics. PET-MAD's energies favour large dipoles more than r²SCAN's do, so it probably exaggerates differences between layers. The slab's free faces can set its gap. The melt's height is fixed by an assumed volume for each oxide, which the added thickness mostly repeats.", "note": "This is one small glass. Its step scatters from glass to glass by 0.6 to 1.2 V, depending on the layer, so only the mean of many is a prediction. A state's shares are as the DFT code divides it among the atoms, and another division would give other shares.", "zero_of_the_shifts": "The blank only adds HfO₂ to HfO₂, which should shift nothing, yet its vacuum step lies 0.26 ± 0.05 V from that of the stack with no layer, for an unknown cause. So the zero of these shifts is unsure by about that much, and those from the blank were mostly more negative than the measured ones. This layer's mean shift is negative from the blank and positive from the stack with no layer, so the calculation doesn't show which way it moves a threshold.", "threshold_shift_of_all_cells_V": {"mean": -0.095, "standard_error": 0.073, "cells": 119, "mean_from_the_stack_with_no_layer": 0.182}, "r2SCAN": {"vacuum_step_hafnia_less_silica_eV": -1.475, "slab_gap_eV": 3.267, "highest_filled_state_shares": {"O": 0.95, "Si": 0.0, "Hf": 0.05, "Nb": 0.0, "Sn": 0.0}, "lowest_empty_state_shares": {"O": 0.36, "Si": 0.0, "Hf": 0.05, "Nb": 0.53, "Sn": 0.07}, "threshold_shift_V": 0.679, "largest_force_left_eV_per_angstrom": 0.113, "dopants": {"Nb": {"effective_coordination_number": 4.59, "oxygen_bond_angstrom": 1.914, "share_of_its_oxygens_on_Si": 0.06, "share_of_its_oxygens_on_Hf": 0.61}, "Sn": {"effective_coordination_number": 5.39, "oxygen_bond_angstrom": 2.042, "share_of_its_oxygens_on_Si": 0.0, "share_of_its_oxygens_on_Hf": 0.68}}, "Si_O_Si_bridges": 47, "oxygens_on_one_Si": 3, "O_O_bonds": 0}, "structure_from_the_learned_potentials": {"cell_angstrom": [10.5, 10.5, 30.0], "elements": "O Si O O Si O O O Si O O O Si Si O O Si O O Si Si Si O O O O O O O Si Si O O Si O Si Si O Si O O O O O O O Si O O Si O Si O Si O Si O O O Si O O O Si O O Si Si O O O O O O Hf O O Hf O Hf O Hf O O Hf O O O O O O Hf O O Hf Hf O O Hf O Hf O O O O O O Hf Hf Hf O Hf O Hf Hf O Hf O O O O Hf O O O Hf Hf O O Hf O O O Hf O O Hf O O O Hf O O O O O O Nb O O O O O O Nb Sn O O O O O O Nb Sn Sn O O O Sn Nb", "tags": "11101001111001111000000001101101110011010000100011111010011010010000101122212222121121212211212111112211211111222112112211221221122212111222122111111111111111111111111111", "positions_angstrom": [[0.458, 8.502, 12.569], [9.727, 9.541, 12.31], [5.962, 6.168, 9.346], [5.727, 4.44, 7.556], [4.259, 8.159, 11.978], [9.86, 3.636, 6.157], [4.069, 10.345, 7.895], [7.637, 7.821, 10.646], [2.043, 1.819, 11.132], [6.996, 3.954, 9.993], [5.767, 7.799, 12.553], [3.89, 1.062, 5.553], [5.192, 7.603, 6.341], [6.192, 1.07, 11.097], [0.687, 4.914, 10.084], [3.218, 5.76, 9.376], [1.61, 6.062, 9.48], [2.062, 2.992, 5.906], [9.553, 6.292, 6.315], [6.739, 4.906, 8.714], [4.602, 10.347, 6.35], [10.162, 10.208, 6.783], [0.714, 2.523, 8.093], [4.682, 3.587, 5.469], [3.867, 2.398, 7.811], [5.143, 10.347, 19.112], [2.455, 1.178, 12.589], [0.279, 1.008, 5.985], [8.911, 2.286, 9.293], [8.555, 8.692, 9.62], [3.622, 2.554, 6.192], [1.421, 7.353, 10.462], [5.019, 1.561, 12.089], [7.051, 8.604, 11.944], [6.201, 0.14, 6.518], [4.479, 6.776, 9.184], [1.4, 7.292, 12.084], [0.611, 1.361, 10.507], [4.22, 1.172, 8.837], [3.124, 1.315, 10.031], [7.399, 4.626, 5.581], [4.439, 8.884, 5.643], [8.222, 4.952, 8.028], [5.248, 6.187, 5.546], [5.669, 1.25, 9.559], [1.017, 6.368, 8.022], [5.783, 4.693, 5.964], [9.318, 7.638, 8.65], [0.684, 5.801, 12.468], [0.457, 4.289, 11.614], [3.997, 9.655, 12.544], [3.973, 0.708, 12.977], [8.315, 8.925, 12.925], [8.778, 4.847, 6.481], [6.498, 10.025, 11.395], [7.301, 9.563, 7.02], [8.658, 9.953, 6.242], [1.833, 3.366, 11.512], [2.976, 7.312, 12.531], [10.303, 7.266, 7.406], [7.516, 1.928, 11.444], [10.142, 0.188, 8.337], [4.367, 7.405, 7.711], [8.233, 3.066, 10.535], [7.586, 9.566, 8.623], [0.325, 8.695, 6.752], [10.347, 1.604, 9.104], [0.586, 2.57, 6.477], [9.366, 3.853, 11.356], [6.732, 8.081, 6.618], [9.448, 9.595, 10.676], [4.343, 7.936, 10.358], [8.714, 9.34, 22.517], [5.214, 6.617, 22.716], [1.715, 8.091, 24.102], [8.271, 2.181, 18.058], [3.456, 1.695, 24.526], [10.461, 0.254, 22.996], [5.207, 4.087, 22.519], [10.461, 5.503, 23.003], [10.48, 5.201, 20.803], [5.216, 8.09, 24.106], [3.427, 5.206, 20.792], [6.424, 3.196, 15.943], [6.962, 0.253, 23.003], [8.66, 7.452, 18.626], [6.96, 1.692, 24.531], [9.62, 3.921, 15.736], [10.464, 9.386, 24.469], [1.712, 6.616, 22.714], [10.35, 10.359, 16.891], [8.813, 3.666, 20.475], [1.711, 1.367, 22.71], [7.292, 5.874, 16.998], [8.708, 2.839, 24.107], [1.607, 9.071, 20.427], [3.432, 2.663, 20.658], [7.983, 8.889, 16.128], [0.08, 5.35, 14.539], [5.267, 7.569, 18.891], [1.708, 2.838, 24.103], [6.967, 9.386, 24.479], [0.171, 3.652, 13.363], [10.41, 6.726, 16.946], [3.464, 6.947, 24.526], [7.041, 2.664, 20.493], [1.27, 1.858, 15.817], [5.2, 3.79, 20.392], [10.288, 1.924, 14.369], [3.55, 6.442, 19.102], [10.461, 1.692, 24.527], [3.462, 5.503, 23.001], [8.713, 6.617, 22.715], [3.521, 1.142, 19.272], [1.644, 3.681, 20.398], [8.711, 1.37, 22.714], [10.452, 6.374, 19.1], [10.412, 7.846, 20.465], [3.466, 9.389, 24.477], [10.465, 6.944, 24.53], [10.453, 2.646, 20.524], [8.735, 9.147, 20.385], [5.219, 9.337, 22.521], [5.212, 1.366, 22.717], [6.986, 5.195, 20.835], [8.715, 8.09, 24.104], [6.961, 5.502, 23.004], [1.664, 4.921, 18.692], [1.882, 2.358, 18.594], [3.461, 0.253, 23.0], [6.952, 4.135, 24.48], [1.718, 9.338, 22.516], [3.393, 7.924, 20.533], [5.208, 2.841, 24.105], [7.052, 7.903, 20.61], [10.445, 10.297, 20.878], [5.23, 8.939, 20.471], [8.703, 4.089, 22.522], [6.966, 6.943, 24.531], [1.709, 4.088, 22.52], [6.892, 6.391, 19.187], [10.454, 4.135, 24.476], [3.457, 4.138, 24.477], [6.346, 0.716, 16.946], [1.933, 10.234, 18.773], [1.676, 7.51, 18.644], [5.222, 5.096, 18.903], [8.558, 7.198, 16.433], [10.127, 0.427, 13.058], [3.865, 3.372, 16.398], [1.272, 7.058, 14.667], [8.908, 6.477, 14.766], [8.197, 10.188, 18.716], [3.34, 10.438, 20.918], [5.037, 1.924, 16.128], [8.046, 3.829, 16.916], [4.411, 1.073, 14.511], [3.533, 0.9, 17.122], [5.162, 2.378, 18.8], [8.818, 4.785, 18.744], [8.643, 1.451, 15.228], [1.576, 5.007, 15.847], [1.681, 0.155, 16.935], [8.363, 0.291, 16.78], [6.769, 1.117, 19.156], [3.448, 6.528, 16.983], [2.209, 9.073, 16.146], [6.998, 10.457, 20.91], [2.016, 3.53, 17.014], [1.85, 7.171, 16.419]]}, "structure_after_r2SCAN": {"cell_angstrom": [10.5, 10.5, 30.0], "elements": "O Si O O Si O O O Si O O O Si Si O O Si O O Si Si Si O O O O O O O Si Si O O Si O Si Si O Si O O O O O O O Si O O Si O Si O Si O Si O O O Si O O O Si O O Si Si O O O O O O Hf O O Hf O Hf O Hf O O Hf O O O O O O Hf O O Hf Hf O O Hf O Hf O O O O O O Hf Hf Hf O Hf O Hf Hf O Hf O O O O Hf O O O Hf Hf O O Hf O O O Hf O O Hf O O O Hf O O O O O O Nb O O O O O O Nb Sn O O O O O O Nb Sn Sn O O O Sn Nb", "tags": "11101001111001111000000001101101110011010000100011111010011010010000101122212222121121212211212111112211211111222112112211221221122212111222122111111111111111111111111111", "positions_angstrom": [[0.398, 8.255, 12.627], [9.674, 9.278, 12.313], [5.958, 6.162, 9.349], [5.727, 4.44, 7.556], [4.184, 7.996, 11.991], [9.86, 3.636, 6.157], [4.069, 10.345, 7.895], [7.554, 7.763, 10.583], [2.028, 1.751, 11.126], [6.948, 3.908, 9.963], [5.704, 7.66, 12.532], [3.89, 1.062, 5.553], [5.192, 7.603, 6.341], [6.161, 0.986, 11.14], [0.739, 4.744, 9.989], [3.234, 5.725, 9.337], [1.619, 5.966, 9.453], [2.062, 2.992, 5.906], [9.553, 6.292, 6.315], [6.739, 4.906, 8.714], [4.602, 10.347, 6.35], [10.162, 10.208, 6.783], [0.714, 2.523, 8.093], [4.682, 3.587, 5.469], [3.867, 2.398, 7.811], [4.805, 9.6, 18.972], [2.389, 1.024, 12.541], [0.279, 1.008, 5.985], [8.874, 2.22, 9.275], [8.513, 8.645, 9.608], [3.622, 2.554, 6.192], [1.37, 7.176, 10.516], [4.971, 1.402, 12.151], [6.981, 8.471, 11.924], [6.201, 0.14, 6.518], [4.479, 6.776, 9.184], [1.347, 7.052, 12.131], [0.566, 1.364, 10.523], [4.22, 1.172, 8.837], [3.098, 1.284, 10.009], [7.399, 4.626, 5.581], [4.439, 8.884, 5.643], [8.222, 4.952, 8.028], [5.248, 6.187, 5.546], [5.647, 1.202, 9.604], [1.017, 6.368, 8.022], [5.783, 4.693, 5.964], [9.318, 7.638, 8.65], [0.602, 5.557, 12.437], [0.429, 4.137, 11.51], [3.893, 9.483, 12.53], [3.877, 0.527, 12.958], [8.262, 8.667, 12.914], [8.778, 4.847, 6.481], [6.498, 9.948, 11.451], [7.301, 9.563, 7.02], [8.658, 9.953, 6.242], [1.853, 3.292, 11.547], [2.934, 7.099, 12.558], [10.303, 7.266, 7.406], [7.466, 1.896, 11.456], [10.142, 0.188, 8.337], [4.367, 7.405, 7.711], [8.173, 3.007, 10.497], [7.586, 9.566, 8.623], [0.325, 8.695, 6.752], [10.347, 1.604, 9.104], [0.586, 2.57, 6.477], [9.318, 3.842, 11.253], [6.732, 8.081, 6.618], [9.445, 9.449, 10.695], [4.28, 7.89, 10.368], [8.358, 8.447, 22.363], [4.859, 5.724, 22.562], [1.36, 7.198, 23.948], [8.003, 1.615, 18.064], [3.101, 0.802, 24.372], [10.106, -0.638, 22.842], [4.852, 3.195, 22.366], [10.106, 4.611, 22.849], [10.128, 4.367, 20.651], [4.861, 7.197, 23.953], [3.074, 4.369, 20.636], [6.118, 2.675, 15.962], [6.607, -0.64, 22.849], [8.354, 6.792, 18.523], [6.605, 0.8, 24.377], [9.365, 3.421, 15.623], [10.109, 8.493, 24.315], [1.357, 5.724, 22.56], [10.044, 9.753, 16.685], [8.444, 2.834, 20.276], [1.356, 0.474, 22.556], [7.007, 5.242, 16.868], [8.353, 1.947, 23.953], [1.28, 8.27, 20.27], [3.087, 1.849, 20.511], [7.648, 8.299, 16.044], [-0.154, 4.946, 14.442], [4.957, 6.809, 18.756], [1.353, 1.946, 23.95], [6.612, 8.494, 24.326], [0.0, 3.301, 13.271], [10.09, 6.093, 16.81], [3.108, 6.054, 24.372], [6.652, 1.828, 20.404], [0.969, 1.339, 15.716], [4.847, 3.002, 20.245], [9.99, 1.638, 14.346], [3.251, 5.675, 18.995], [10.105, 0.799, 24.373], [3.107, 4.611, 22.847], [8.358, 5.724, 22.561], [3.176, 0.363, 19.14], [1.272, 2.869, 20.253], [8.356, 0.477, 22.56], [10.105, 5.623, 18.984], [10.086, 7.023, 20.384], [3.111, 8.496, 24.324], [10.11, 6.051, 24.376], [10.091, 1.832, 20.361], [8.408, 8.348, 20.215], [4.864, 8.444, 22.367], [4.857, 0.473, 22.563], [6.658, 4.354, 20.676], [8.36, 7.198, 23.95], [6.606, 4.609, 22.85], [1.287, 4.192, 18.569], [1.528, 1.626, 18.431], [3.106, -0.64, 22.846], [6.596, 3.242, 24.327], [1.363, 8.445, 22.363], [3.079, 7.112, 20.417], [4.853, 1.948, 23.952], [6.724, 7.085, 20.482], [10.109, 9.47, 20.718], [4.91, 8.155, 20.313], [8.347, 3.196, 22.369], [6.611, 6.05, 24.378], [1.353, 3.195, 22.366], [6.584, 5.624, 19.061], [10.099, 3.242, 24.323], [3.102, 3.245, 24.324], [6.104, 0.119, 16.892], [1.572, 9.522, 18.647], [1.346, 6.786, 18.551], [4.909, 4.344, 18.788], [8.232, 6.604, 16.319], [10.024, 0.164, 13.057], [3.555, 2.855, 16.498], [1.068, 6.589, 14.609], [8.617, 5.987, 14.625], [7.955, 9.542, 18.592], [2.995, 9.607, 20.756], [4.74, 1.434, 16.225], [7.806, 3.195, 16.809], [4.23, 0.764, 14.522], [3.208, 0.248, 16.988], [4.824, 1.634, 18.612], [8.479, 4.132, 18.628], [8.358, 1.02, 15.23], [1.308, 4.446, 15.754], [1.363, -0.441, 16.832], [8.088, -0.303, 16.654], [6.442, 0.347, 19.022], [3.175, 5.884, 16.91], [1.931, 8.458, 16.134], [6.644, 9.606, 20.747], [1.658, 2.921, 16.908], [1.583, 6.557, 16.385]]}, "run_times": ["melt and quench of 2 cells with the learned potential PET-MAD, 64 runs (170 atoms): 2,131 to 8,545 s each on 4 vCPUs (AMD EPYC, Intel Xeon).", "r²SCAN relaxation, 128 runs (170 atoms): 104 to 881 s each on 16 vCPUs (AMD EPYC, Intel Xeon).", "HSE06 single point, 3 runs (170 atoms): 659 to 1,040 s each on 16 vCPUs (AMD EPYC, Intel Xeon)."]}